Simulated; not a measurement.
{"formula": "Hf3NbRu2", "space_group": "P4/mmm", "property": "Bader charges", "method": {"name": "r²SCAN, with Bader's analysis of the density", "program": "our DFT code", "known_error": "In our tests on over 100 crystals, our DFT code's and VASP's mean charges of an element differed by 0.01 e in the median, and by about 0.3 e at most, in perchlorates, where our DFT code's match a calculation with all the electrons."}, "notes": ["Sites are numbered by element in the order of the structure's list, and are given only where an element's atoms differ by 0.05 e or more.", "A Bader charge is not an oxidation state: in a salt it's usually smaller, and in an alloy it also counts how the atoms share the space.", "Our own script averages the atoms' charges, and gives any maximum of the density on a bond between two like atoms of a non-metal or metalloid to those atoms.", "Electrons between the atoms, as in an electride, count as an atom's unless the density has a maximum there.", "The values leave out spin–orbit coupling."], "structure": {"cell": {"a": 3.229, "c": 10.287}, "sites": [["Hf", "1a", 0, 0, 0], ["Hf", "2g", 0, 0, 0.314], ["Nb", "1d", 0.5, 0.5, 0.5], ["Ru", "2h", 0.5, 0.5, 0.157]], "relaxed_in": "r²SCAN", "starting_structure": "a calculated one from the Alexandria database"}, "values": {"mean_charges_e": {"Hf": 1.28, "Nb": -0.57, "Ru": -1.64}, "charges_of_unlike_sites_e": {"Hf1": 1.57, "Hf2": 1.14}, "mean_basin_volumes_Å3": {"Hf": 14.3, "Nb": 21.8, "Ru": 21.4}}, "ground_state": {"method": "r²SCAN", "program": "our DFT code", "energy_above_hull_meV_per_atom": 39, "magnetic_order": "none"}, "run_times": {"this_property": ["Our DFT code, r²SCAN single point with Bader charges (6 atoms, 864 k-points): 22 s on 4 vCPUs (AMD EPYC)."]}}